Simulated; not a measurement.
{"property": "formation energy and charge levels of a defect in a 2D semiconductor or insulator", "host": "monolayer WSe₂ (2H)", "formula": "WSe2", "defect": "an interstitial of Al inside the layer", "symbol": "Al_i", "series": ["Interstitials in monolayer WSe₂, with what is put in changing", "Monolayers with Al as an interstitial, with the host changing"], "method": "Plane-wave PAW DFT in our DFT code, on a free-standing monolayer that repeats only in its plane, with no symmetry and no vibrations. r²SCAN+rVV10 made 95 rough relaxations in a cell of 48 sites at one k-point, from different sites, remade bonds, random moves and net spins, and from the lowest neutral shapes among 120 relaxations in the learned potential PET-MAD and in another. r²SCAN+rVV10 relaxed the lowest few at each charge in the main cell of 108 sites at Γ, and HSE06, which has no dispersion here, relaxed the lowest few of those, and each charge's shape at the next. r²SCAN+rVV10 also tried HSE06's lowest. rev-vdW-DF2 relaxed only r²SCAN+rVV10's lowest, or failing that HSE06's. Each of these three functionals has its own lattice, which is held. Forces were brought under 0.025 eV/Å. The charges from −2 to +2 were tried. The screened hybrid is a single point on HSE06's structure. It is r²SCAN with a share of exact exchange that follows the sheet's calculated screening, from 6% at short range to 100% at long range. Spin–orbit coupling is only in the values that name it, which are single points with any moment along the normal. Each listed charge's lowest state in the main cell was tested by our DFT code's search for lower electronic states. A charged cell is corrected to a lone defect by our own form of the dielectric-slab correction (after Komsa and others, Phys. Rev. X 4, 031044), with r²SCAN+rVV10's static polarisabilities and the far atoms' potentials.", "lab_check_and_known_error": "This kind missed its lab check for levels, sites and ionisation energies, and passed it for the type of doping. The levels were measured by tunnelling in Mo and W dichalcogenides on substrates, while these sheets are free, and are themselves uncertain by 0.1 to 0.35 eV. With spin–orbit shifts added, HSE06's one-electron levels missed 21 measured depths by 0.30 eV on average (14% of the gap, against a mark of 10%), mostly by being shallower, and ordered 87% of clearly different pairs rightly. Its charge transition levels missed 12 by 0.29 eV (15%), the screened hybrid's by 0.27 (14%), and both ordered only 55% rightly. HSE06 had the measured type of doping in 24 of 26 cases, and the site, shape or spin in 10 of 14, some of them measured on thicker crystals, and two hosts' ionisation energies missed by 3% on average. Before doubtful measurements were set aside those were 25 of 29, 10 of 15 and, for three hosts, 6%. No formation energy was checked against a measurement. In r²SCAN+rVV10, and mostly in Mo and W dichalcogenides, a cell about twice as large moved formation energies and levels by 0.02 eV on average (under 1% of the mean energy or gap), though a shallow carrier's can move by 0.2. In that functional VASP repeated 49 formation energies to 0.02 eV on average (0.7% of their mean size), and 99 levels to under 0.01 eV (0.3% of the gap). In 59 cases from across this kind, a search with three times the starts found an HSE06 state that was over 0.1 eV lower (4% of a typical gap) at 10 of 195 charges, by up to 0.85 eV, though at none in a Mo or W dichalcogenide.", "definitions": "A defect counts as named while its guests stay near their sites and no other atom leaves its own by most of a bond. Other defects of the same atoms, such as swaps, weren't searched in full. Charge transition levels are thermodynamic, between the lowest shapes and spins found at each charge, and include the weakly screened energy of charging a sheet in vacuum. Of the band gaps, only the screened hybrid's and G₀W₀'s have that energy too, so a level just beyond another method's edge (a negative depth) can be inside a free sheet's gap. The screened hybrid's depths can be a few tenths of an eV too large, as its gap is mostly wider than G₀W₀'s and lacks spin–orbit coupling. A substrate or a dielectric would narrow the gap, and make donors and acceptors shallower. A carrier spreads over the cell if its mean weight on the outer half of the atoms is over 60% of that on all. A charge that is only such a carrier isn't counted, and a method that doesn't hold a charge has no value for its levels. A defect that is positive at mid-gap acts as a donor, and one that is negative as an acceptor, while a neutral one may still be a deep trap. There two charges are given where a level lies within 0.1 eV, and a neutral defect's spread carrier counts as given up. The screening length is 2π times the in-plane polarisability. One-electron levels are Kohn–Sham eigenvalues above that method's valence band, aligned by the far atoms with no charge correction. They're among the ten bands on either side of the last filled one, less those that spread over the cell. Without spin or spin–orbit coupling each holds two electrons. HSE06's solid reservoirs have r²SCAN+rVV10's cells, which are scaled to its own minimum unless they hold layers, chains or molecules. In a limit that is rich in one of the host's elements, the monolayer sets the other's, and no further compound is considered. A method in which the monolayer is unstable against its elements has no such limits. Heights count from the bent sheet, and nearest atoms are in Å from the defect's middle, with z along the normal. Moments are Hirshfeld's. A small v is a vacancy.", "notes": ["In HSE06 and r²SCAN+rVV10 neutral Al_i is metastable, since the same atoms are lower as another defect, which is described at the end. No barrier between them was calculated, and no other neutral value is of that form.", "Al_i(+1) has another spin within 0.05 eV in HSE06, so its spin is undecided.", "Al_i(+1) ended with other moments in r²SCAN+rVV10 with spin–orbit coupling than it started with.", "Al_i(-1) is counted, in r²SCAN+rVV10 and the runs that start from it, with another shape. There: One W lies in the sheet's middle plane, in a hollow, with 1 Al at 2.40 Å, 6 Se at 2.51 (×2), 2.55 (×2) and 2.64 (×2) Å and 4 W at 2.51 (×2), 3.80 and 3.82 Å. One Al lies 0.83 Å sideways from a site of W, with 4 Se at 2.31 (×2) and 2.84 (×2) Å and 4 W at 2.40, 2.64, 3.05 and 3.12 Å. From it, that site's other neighbours are 2 Se at 3.26 Å.", "In HSE06 the level to the charge +2 lies well inside the valence band, and isn't listed.", "In HSE06 the level to the charge -2 lies well inside the conduction band, and isn't listed."], "host_values": {"lattice_constants_Å": {"HSE06": [3.287], "r²SCAN+rVV10": [3.299], "rev-vdW-DF2": [3.304]}, "bonds_in_HSE06_Å": {"W–Se": [2.52]}, "band_gap_eV": {"HSE06": 2.08, "screened hybrid": 2.58, "r²SCAN+rVV10": 1.7, "rev-vdW-DF2": 1.6, "r²SCAN+rVV10 with spin–orbit coupling": 1.41, "G₀W₀ from r²SCAN, on HSE06's structure": 2.35}, "valence_band_from_the_vacuum_eV": {"HSE06": -5.47, "screened hybrid": -5.77, "r²SCAN+rVV10": -5.34, "rev-vdW-DF2": -5.31, "r²SCAN+rVV10 with spin–orbit coupling": -5.09}, "static_screening_length_in_r²SCAN+rVV10_Å": 44.1, "formation_energy_eV_per_formula_unit": {"HSE06": -1.94, "r²SCAN+rVV10": -1.62, "rev-vdW-DF2": -1.48}}, "formation_energy_when_neutral_eV": {"caution": "Some of these results are doubtful; see the notes after them.", "from fcc Al": {"HSE06": 4.45, "r²SCAN+rVV10": 4.41, "rev-vdW-DF2": 4.35}, "notes_on_the_results": {"caution": ["At the charge 0 the same atoms were 1.7 eV lower as another defect, in HSE06, which isn't counted."]}}, "energy_released_as_the_free_neutral_atom_joins_the_sheet_eV": {"HSE06": -1.02, "r²SCAN+rVV10": -0.67, "rev-vdW-DF2": -1.0}, "charge_with_the_Fermi_level_at_mid_gap": {"HSE06": "0", "screened hybrid": "0", "r²SCAN+rVV10": "0", "rev-vdW-DF2": "0"}, "charges_stable_within_the_gap": {"HSE06": [1, 0, -1], "screened hybrid": [1, 0, -1]}, "charge_transition_levels": [{"transition": "(+1/0)", "caution": "Some of these results are doubtful; see the notes after them.", "from_the_vacuum_eV": {"HSE06": -5.17, "screened hybrid": -5.13, "r²SCAN+rVV10": -5.12, "rev-vdW-DF2": -5.22, "r²SCAN+rVV10 with spin–orbit coupling": -5.11}, "above_the_valence_band_eV": {"HSE06": 0.3, "screened hybrid": 0.64, "r²SCAN+rVV10": 0.22, "rev-vdW-DF2": 0.09, "r²SCAN+rVV10 with spin–orbit coupling": -0.02}, "below_the_conduction_band_eV": {"HSE06": 1.77, "screened hybrid": 1.94, "r²SCAN+rVV10": 1.48, "rev-vdW-DF2": 1.51, "r²SCAN+rVV10 with spin–orbit coupling": 1.43}, "notes_on_the_results": {"caution": ["At the charge 0 the same atoms were 1.7 eV lower as another defect, in HSE06, which isn't counted."]}}, {"transition": "(0/-1)", "caution": "Some of these results are doubtful; see the notes after them.", "from_the_vacuum_eV": {"HSE06": -4.24, "screened hybrid": -4.23, "r²SCAN+rVV10": -4.24, "rev-vdW-DF2": -4.33, "r²SCAN+rVV10 with spin–orbit coupling": -4.22}, "above_the_valence_band_eV": {"HSE06": 1.23, "screened hybrid": 1.53, "r²SCAN+rVV10": 1.1, "rev-vdW-DF2": 0.98, "r²SCAN+rVV10 with spin–orbit coupling": 0.87}, "below_the_conduction_band_eV": {"HSE06": 0.84, "screened hybrid": 1.04, "r²SCAN+rVV10": 0.6, "rev-vdW-DF2": 0.62, "r²SCAN+rVV10 with spin–orbit coupling": 0.54}, "notes_on_the_results": {"caution": ["At the charge -1, r²SCAN+rVV10 has another shape or spin than HSE06, and rev-vdW-DF2 starts from that. At the charge 0 the same atoms were 1.7 eV lower as another defect, in HSE06, which isn't counted."]}}], "agreement_of_the_methods": "HSE06, r²SCAN+rVV10 and rev-vdW-DF2 agree on the sign of the formation energy from the elements, and span 0.10 eV, or 2% of the largest. HSE06, screened hybrid, r²SCAN+rVV10 and rev-vdW-DF2 agree on its charge at mid-gap. From the vacuum, the 4 functionals' (+1/0) levels span 0.10 eV, or 5% of HSE06's gap. From the vacuum, the 4 functionals' (0/-1) levels span 0.10 eV, or 5% of HSE06's gap.", "states": [{"charge": 1, "method": "HSE06", "net_spin_μB": 2, "structure": "One W lies in the sheet's middle plane, in a hollow, with 1 Al at 2.46 Å, 6 Se at 2.49 (×2), 2.57 (×2) and 2.63 (×2) Å and 3 W at 2.49, 2.53 and 3.70 Å. One Al lies 1.01 Å sideways from a site of W, with 4 Se at 2.34 (×2) and 2.61 (×2) Å and 4 W at 2.46, 2.55, 2.77 and 3.29 Å. From it, that site's other neighbours are 2 Se at 3.56 Å. Of the host's atoms, these have drawn together: W–W from 3.29 to 2.94 Å.", "largest_moments_μB": ["W 0.43", "W 0.41", "W 0.37", "Al 0.13", "Se 0.06", "Se 0.06", "W 0.06"], "Bader_charges_e": ["W +0.62", "Al +2.07"], "one_electron_levels_in_the_gap_eV": {"HSE06": ["0.13: up, filled, 68% on W, 31% on Se", "1.66: up, empty, 67% on W, 32% on Se", "1.88: up, empty, 70% on W, 30% on Se", "2.04 (×2): up, empty, 64% on W, 35% on Se", "0.92: down, empty, 53% on W, 37% on Se, 10% on Al", "1.20: down, empty, 64% on W, 30% on Se, 6% on Al", "1.82: down, empty, 71% on W, 28% on Se", "2.06: down, empty, 63% on W, 35% on Se"], "r²SCAN+rVV10 with spin–orbit coupling": ["0.41: empty", "0.61: empty", "1.08: empty", "1.20: empty", "1.28: empty", "1.36 (×2): empty", "1.39: empty"]}, "charge_correction_eV": 0.74, "nearest_atoms": ["W -0.80 0.94 0.00", "Al 0.80 -0.94 0.00", "Se 2.37 -1.04 1.73", "Se 2.37 -1.04 -1.73", "Se 0.55 2.20 1.67", "Se 0.55 2.20 -1.67", "W -1.05 3.41 0.00", "W -3.06 -0.19 0.00", "W 2.28 -3.01 0.00", "Se -1.22 -0.99 1.66", "Se -1.22 -0.99 -1.66", "Se -2.65 1.92 1.59", "Se -2.65 1.92 -1.59", "W -1.10 -2.96 0.00", "W 3.95 -0.01 0.00", "Se 0.57 -3.87 1.68", "Se 0.57 -3.87 -1.68", "W 2.23 3.07 0.00"], "next_states_found": [{"higher_by_eV": {"HSE06": 0.01}, "net_spin_μB": 0, "structure": "One W lies in the sheet's middle plane, in a hollow, with 1 Al at 2.47 Å, 6 Se at 2.49 (×2), 2.58 (×2) and 2.63 (×2) Å and 3 W at 2.49, 2.53 and 3.66 Å. One Al lies 1.02 Å sideways from a site of W, with 4 Se at 2.34 (×2) and 2.61 (×2) Å and 4 W at 2.47, 2.55, 2.78 and 3.27 Å. From it, that site's other neighbours are 2 Se at 3.59 Å. Of the host's atoms, these have drawn together: W–W from 3.29 to 2.94 Å. Its moments are opposed (a broken-symmetry state), so this isn't a true gap between multiplets."}, {"higher_by_eV": {"HSE06": 0.07}, "net_spin_μB": 0, "structure": "One W lies in the sheet's middle plane, in a hollow, with 1 Al at 2.47 Å, 3 W at 2.48, 2.55 and 3.46 Å and 6 Se at 2.49 (×2), 2.59 (×2) and 2.64 (×2) Å. One Al lies 0.98 Å sideways from a site of W, with 4 Se at 2.34 (×2) and 2.62 (×2) Å and 4 W at 2.47, 2.57, 2.83 and 3.15 Å. From it, that site's other neighbours are 2 Se at 3.63 Å. Of the host's atoms, these have drawn together: W–W from 3.29 to 2.92 Å."}]}, {"charge": 0, "method": "HSE06", "net_spin_μB": 1, "structure": "One W lies in the sheet's middle plane, in a hollow, with 1 Al at 2.40 Å, 4 W at 2.50, 2.52, 3.73 and 3.85 Å and 6 Se at 2.51 (×2), 2.55 (×2) and 2.62 (×2) Å. One Al lies 0.88 Å sideways from a site of W, with 4 Se at 2.34 (×2) and 2.73 (×2) Å and 4 W at 2.40, 2.61, 2.95 and 3.15 Å. From it, that site's other neighbours are 2 Se at 3.41 Å.", "largest_moments_μB": ["W 0.41", "W 0.35", "W 0.06"], "Bader_charges_e": ["W +0.43", "Al +2.06"], "one_electron_levels_in_the_gap_eV": {"HSE06": ["0.21: up, filled, 66% on W, 33% on Se", "0.32: up, filled, 48% on W, 38% on Se, 13% on Al", "1.84: up, empty, 67% on W, 32% on Se", "1.99: up, empty, 69% on W, 30% on Se", "0.37: down, filled, 47% on W, 40% on Se, 13% on Al", "1.22: down, empty, 66% on W, 31% on Se", "1.92: down, empty, 72% on W, 28% on Se"], "r²SCAN+rVV10 with spin–orbit coupling": ["0.07: filled", "0.22 (×2): filled", "0.64: empty", "1.25: empty", "1.28: empty"]}, "nearest_atoms": ["W -0.87 0.83 0.00", "Al 0.87 -0.83 0.00", "Se 2.38 -1.13 -1.76", "Se 2.38 -1.12 1.76", "W -1.09 3.32 0.00", "Se 0.50 2.12 1.66", "Se 0.50 2.12 -1.66", "W -3.13 -0.28 0.00", "Se -1.29 -1.06 1.66", "Se -1.29 -1.06 -1.66", "W 2.23 -3.05 0.00", "Se -2.69 1.84 1.60", "Se -2.69 1.84 -1.60", "W -1.13 -3.01 0.00", "W 3.93 -0.09 0.00", "W 2.19 2.97 0.00", "Se 0.53 -3.91 -1.67", "Se 0.53 -3.91 1.67"]}, {"charge": -1, "method": "HSE06", "net_spin_μB": 0, "structure": "One W lies in the sheet's middle plane, in a hollow, with 1 Al at 2.39 Å, 4 W at 2.51 (×2) and 3.79 (×2) Å and 6 Se at 2.52 (×4) and 2.63 (×2) Å. One Al lies 0.78 Å sideways from a site of W, with 2 Se at 2.29 Å and 3 W at 2.39 and 2.79 (×2) Å. From it, that site's other neighbours are 4 Se at 3.05 Å.", "Bader_charges_e": ["W +0.39", "Al +2.08"], "one_electron_levels_in_the_gap_eV": {"HSE06": ["0.30 (×2): filled, 54% on W, 37% on Se, 8% on Al", "0.44: filled, 61% on W, 33% on Se, 6% on Al", "1.95: empty, 71% on W, 29% on Se"], "r²SCAN+rVV10 with spin–orbit coupling": ["0.24 (×2): filled", "0.42 (×2): filled", "1.32 (×2): empty"]}, "charge_correction_eV": 0.74, "nearest_atoms": ["W -1.04 0.60 0.00", "Al 1.04 -0.60 0.00", "Se 2.25 -1.30 1.81", "Se 2.25 -1.30 -1.81", "W -1.23 3.10 0.00", "W -3.30 -0.48 0.00", "Se 0.37 1.88 1.65", "Se 0.37 1.88 -1.65", "Se -1.45 -1.27 1.65", "Se -1.45 -1.27 -1.65", "Se -2.84 1.64 1.60", "Se -2.84 1.64 -1.60", "W 3.79 -0.22 0.00", "W 2.08 -3.18 0.00", "W 2.10 2.73 0.00", "W -1.31 -3.19 0.00", "Se 3.69 1.69 1.66", "Se 3.69 1.69 -1.65", "Se 0.37 -4.04 1.66", "Se 0.37 -4.04 -1.65"], "next_states_found": [{"higher_by_eV": {"HSE06": 0.0}, "net_spin_μB": 0, "structure": "One Al lies in the sheet's middle plane, in a hollow, with 3 W at 2.34 Å and 6 Se at 2.52 Å."}]}], "lowest_neutral_shapes_of_the_search": [{"method": "r²SCAN+rVV10, roughly, in the small cell", "above_the_lowest_eV": 0.0, "net_spin_μB": 1, "structure": "One W lies in the sheet's middle plane, in a hollow, with 1 Al at 2.40 Å, 4 W at 2.49, 2.51, 3.72 and 3.84 Å and 6 Se at 2.51 (×2), 2.56 (×2) and 2.64 (×2) Å. One Al lies 0.90 Å sideways from a site of W, with 4 Se at 2.33 (×2) and 2.69 (×2) Å and 4 W at 2.40, 2.57, 2.92 and 3.14 Å. From it, that site's other neighbours are 2 Se at 3.41 Å. Of the host's atoms, these have drawn together: W–W from 3.30 to 2.90 Å, W–W from 3.30 to 2.93 Å and W–W from 3.30 to 2.94 Å."}, {"method": "r²SCAN+rVV10, roughly, in the small cell", "above_the_lowest_eV": 0.24, "net_spin_μB": 1, "structure": "One Al lies in the sheet's middle plane, in a hollow, with 3 W at 2.33 (×2) and 2.37 Å and 6 Se at 2.50 (×2), 2.54 (×2) and 2.56 (×2) Å. Of the host's atoms, these have drawn together: W–W from 3.30 to 2.91 Å (×2), W–W from 3.30 to 2.92 Å (×2) and W–W from 3.30 to 2.93 Å (×2)."}, {"method": "r²SCAN+rVV10, roughly, in the small cell", "above_the_lowest_eV": 0.38, "net_spin_μB": 1, "structure": "One W lies 0.79 Å along the normal and 1.02 Å sideways from a site of W, with 5 Se at 2.41, 2.43, 2.53, 2.67 and 2.77 Å, 1 Al at 2.50 Å and 3 W at 2.69, 2.85 and 3.36 Å. From it, that site's other neighbours are 2 Se at 3.61 and 4.32 Å. One Al lies 0.90 Å along the normal and 0.93 Å sideways from a site of W, with 4 Se at 2.27 (×2), 2.69 and 2.79 Å and 3 W at 2.50, 2.69 and 2.82 Å. The sheet bends by 0.2 Å across the cell."}, {"method": "r²SCAN+rVV10, roughly, in the small cell", "above_the_lowest_eV": 0.39, "net_spin_μB": 1, "structure": "One W lies 0.47 Å along the normal and 1.09 Å sideways from a site of W, with 7 Se at 2.43, 2.47, 2.54, 2.75, 2.89, 3.02 and 3.27 Å, 1 Al at 2.47 Å and 4 W at 2.64, 2.71, 3.52 and 3.73 Å. From it, that site's other neighbours are 1 Se at 4.36 Å. One Al lies 0.99 Å along the normal and 1.02 Å sideways from a site of W, with 3 Se at 2.22, 2.30 and 2.55 Å and 3 W at 2.47, 2.59 and 2.93 Å. The sheet bends by 0.1 Å across the cell."}], "the_same_neutral_atoms_as_another_defect": {"lower_by_eV": {"HSE06": 1.74, "r²SCAN+rVV10": 1.69}, "method": "HSE06", "net_spin_μB": 1, "structure": "One Al lies 2.04 Å beyond the sheet's outer plane of atoms, bridging two atoms, with 2 Se at 2.69 Å."}, "run_times": ["r²SCAN+rVV10 single point in our DFT code (48 atoms): 18 s on 4 vCPUs (AMD EPYC).", "r²SCAN+rVV10 rough relaxations of the search, up to eight in turn, in our DFT code, 16 runs (49 atoms): 315 to 3,951 s each on 4 vCPUs (Intel Xeon).", "relaxations with a learned potential, and not DFT (49 atoms): 15 s on one shared H100.", "relaxations with the learned potential PET-MAD, and not DFT (49 atoms): 112 s on 16 vCPUs (Intel Xeon).", "r²SCAN+rVV10 single point in our DFT code, 7 runs (108 to 109 atoms): 36 to 296 s each on 16 vCPUs (AMD EPYC, Intel Xeon).", "r²SCAN+rVV10 relaxation in our DFT code, 21 runs (109 atoms): 100 to 585 s each on 16 vCPUs (AMD EPYC, AMD EPYC 9755, Intel Xeon, Intel Xeon 6975P-C).", "HSE06 single point in our DFT code (108 atoms): 14 s on one H200.", "HSE06 relaxation in our DFT code, 9 runs (109 atoms): 185 to 1,385 s each on 16 vCPUs (AMD EPYC, AMD EPYC 9755, Intel Xeon).", "r²SCAN+rVV10 search for a lower electronic state in our DFT code, 8 runs (109 atoms): 258 to 1,613 s each on 16 vCPUs (AMD EPYC, Intel Xeon).", "HSE06 search for a lower electronic state in our DFT code, 7 runs (109 atoms): 42 to 56 s each on one H100.", "HSE06 relaxation in our DFT code, 6 runs (109 atoms): 17 to 47 s each on one H100.", "screened hybrid single point in our DFT code (108 atoms): 24 s on one H100.", "screened hybrid single point with a search for a lower electronic state in our DFT code, 5 runs (109 atoms): 44 to 120 s each on one H100.", "rev-vdW-DF2 single point in our DFT code (108 atoms): 27 s on 16 vCPUs (AMD EPYC).", "rev-vdW-DF2 relaxation with a search for a lower electronic state in our DFT code, 5 runs (109 atoms): 153 to 511 s each on 16 vCPUs (AMD EPYC, Intel Xeon).", "r²SCAN+rVV10 spin–orbit single point in our DFT code (108 atoms): 14 s on one H100.", "r²SCAN+rVV10 spin–orbit single point with a search for a lower electronic state in our DFT code, 5 runs (109 atoms): 21 to 73 s each on one H100."]}